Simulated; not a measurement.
{"formula": "PbSb2O6", "space_group": "P-31m", "property": "band gap", "method": {"name": "HSE06, without phonons or spin–orbit coupling, but for the values that name the coupling", "program": "dft", "known_error": "In our tests on 31 oxides and halides of Zn, Cd, Ga, In, Ge, Sn or Sb, HSE06's gap was nearly always narrower than the measured one, by 0.55 eV on average."}, "notes": ["HSE06's band edges were sought on its k-mesh, at points where the ground state's bands lie at or near their edges, and where its own levels pointed to a narrower gap. So a place that symmetry doesn't fix is usually taken from those bands, and is only rough.", "The change that spin–orbit coupling makes to the gap is from HSE06 made self-consistent with it.", "Coordinates of k are in the reciprocal axes of the conventional cell."], "structure": {"cell": {"a": 5.318, "c": 5.409}, "sites": [["Pb", "1a", 0, 0, 0], ["Sb", "2d", "1/3", "2/3", 0.5], ["O", "6k", 0.3792, 0, 0.2959]], "relaxed_in": "r²SCAN", "starting_structure": "a measured one from the Crystallography Open Database"}, "values": {"band_gap_eV": 3.34, "gap_type": "indirect", "valence_top_at": "near k = (0.33, 0.33, 0.18)", "conduction_bottom_at": "A", "least_direct_gap_eV": 3.75, "least_direct_gap_at": "A", "band_gap_with_spin_orbit_eV": 3.21, "least_direct_gap_with_spin_orbit_eV": 3.62}, "measured": ["The measured optical gap is 3.54 eV, taking the edge as indirect, at an unstated temperature, by diffuse reflectance, on a powder, taken here to be of the form with space group P-31m (Zhang et al., Journal of Molecular Catalysis A: Chemical, 2006).", "A measured optical gap includes the effect of vibrations, which usually narrow it, by as much as 1 eV in the widest gaps. The exciton's binding lowers it too, and only some calculations include that. It can lie above a calculated one where the gap is indirect or forbidden, or where it is read from a Tauc plot, which depends on the kind of transition that is assumed."], "ground_state": {"method": "r²SCAN", "program": "dft", "energy_above_hull_meV_per_atom": 0, "band_gap_eV": 2.61, "band_gap_with_spin_orbit_eV": 2.5, "magnetic_order": "none"}, "run_times": {"this_property": ["HSE06 single point with band energies, 2 runs (9 atoms): 16 s (81 k-points, bands at 4 k-points) and 18 s (48 k-points, bands at 2 k-points) on 16 vCPUs.", "HSE06+SOC single point with band energies (9 atoms, 48 k-points, bands at 2 k-points): 65 s on 16 vCPUs (AMD EPYC).", "Together these used 26 vCPU-minutes."]}}